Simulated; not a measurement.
{"subject": "A step of wet etching: the Si–O bond of Si(OH)₂–O in the ring Si(OH)₂O(Si(OH)₂O)₃, attacked in water by H₃PO₄, with 3 further water molecules", "context": "The cluster is a free molecule that stands for one site of SiO₂, with no lattice to hold it. The etchant is met in hot phosphoric acid. Clusters and etchants are crossed systematically, so this needn't be a workable etch, and one step's rate isn't a film's etch rate.", "cluster_smiles": "O[Si]1(O)O[Si](O)(O)O[Si:1](O)(O)[O:2][Si](O)(O)O1", "etchant_smiles": "[OH:3]P(O)(O)=O", "numbered_atoms": "1 is the centre, 2 leaves it, and 3 or an atom like it attacks. Protons on N, O, S and halogens are free to move, so the names are of the starting forms.", "total_charge": 0, "method": {"search": "A learned potential (OrbMol-v2), with a correction for the solvent that we fitted to DFT, searched at random for the complexes, intermediates and saddles, with protons passing directly or by way of the other molecules. It kept only paths on which the named etchant breaks the named bond, though a water may bind the centre too, and which leave the cluster's other bonds whole. So an attack by another of the molecules, on another bond or on a capping group may be faster. Most of that search ran on a quicker network that we taught to copy the potential, which then refined the lowest. All structures are closed shells, so no path by way of radicals, or of the solid's own electrons and holes, was searched.", "structures_and_vibrations": "B3LYP-D4 in PySCF, in a C-PCM continuum of water with SMD's radii (but at least 2 Å for metals), then converged the lowest candidates, followed each saddle downhill to both its ends by relaxations in short steps, and gave the vibrations, by differences of its forces. Its basis is def2-SVP on H to F, and def2-TZVP on heavier atoms without the main groups' f functions, with diffuse functions on N, chalcogens and halogens. Every structure, vibration and energy here is from DFT or beyond. ", "energies": "Final energies are single points by PySCF, in the def2-TZVPD basis with density fitting, in SMD's continuum of water at 25 °C, with SMD18's radii for Br and I and at least 2 Å for each metal. Elements past Kr have def2's scalar-relativistic core potentials, and there is no other relativity, no spin–orbit coupling and no counterpoise correction. The second continuum is C-PCM, with 1.2 times the van der Waals radii (1.32 Å for H, and at least 2.4 Å for metals) and no surface tensions. The values in a vacuum are on the same structures. There most ions with two or more negative charges don't bind their last electrons, which only the basis holds in.", "charges_and_bond_orders": "Charges, Wiberg's bond orders (both in intrinsic atomic orbitals) and frontier levels are ωB97M-V's in SMD. Atoms are numbered by their lines in that point's own structure, and angles are in degrees.", "free_energies": "A free energy adds to each method's energy the zero-point and thermal terms of a rigid rotor and harmonic oscillator, with Grimme's free-rotor entropy for soft modes, at 1 mol/L. Each state is the lowest arrangement that was found for it, with no symmetry number or entropy of conformers, so values are for one bond. Changes of conformer and of hydrogen bonds, the moves of protons away from an intermediate's centre or within the reactants' and products' complexes, and a metal's uptake of water are all taken to be fast.", "barriers_and_rates": "The barrier is the largest rise in free energy along the path, from the separate reactants, their complex, or any intermediate that is reached before that rise's top. B3LYP-D4, with estimated thermal terms, judges which minima off the path are so reached. But where such a minimum seemed deep enough to raise the barrier, and its way in lay within about 30 kJ/mol of that top, ωB97M-V at 25 °C settles it for all methods. Every method's barrier is along the path that is lowest by ωB97M-V, which needn't be its own lowest. Rates are Eyring's, with no tunnelling or recrossing. The continuum is that of pure water at 25 °C at every temperature, which is a rough stand-in for a hot or concentrated bath, and its own entropy is counted in the energy. Bringing molecules together costs a gas's entropy here, so a barrier from the separate reactants probably grows too fast with temperature, by roughly 15 kJ/mol in 100 K, and these rates give no reliable activation energy."}, "known_errors": "These calculations missed their check against measurements, in every method. On 31 measured rates of molecules in water, ωB97M-V's barriers are 13 kJ/mol (17%) off on average, which is over a hundredfold in rate. It orders 49 of 53 clearly different pairs of molecules' rates rightly, but its differences are about as far off as the measured ones are large. Against 19 etch rates of Si, Ge and their compounds, each taken as one site's barrier, it's 27 kJ/mol (30%) off, and orders only 16 of 21 clear pairs rightly, so it doesn't predict selectivities. Its 22 activation energies are 30 kJ/mol (51%) too low on average. No molecule tested an oxidation, fluoride's attack on Si, or any bond of Si or Ge but Si–O, and nothing tested HfO₂, ZrO₂, a low-k film or any III–V compound but AlN. For Si–O bonds, ωB97M-V's barriers are 13 kJ/mol (19%) too high on average for four methylsiloxanes with H₃O⁺ and OH⁻, but 30 (30%) too low against six etch rates of silica. In our own tests, three new searches in place of the one, with an earlier and less thorough way of following them up, moved 102 barriers by 4 kJ/mol (6%) on average, 13 of them by over 10, and by at most 26. Converging and vibrating the structures again in a triple-zeta basis on every atom moved 21 smaller cases' barriers by 1.2 kJ/mol (1.4%) on average, and by at most 4. The forces leave out the grid's response. Adding it, on a finer grid, moved 34 structures' free energies by 0.3 kJ/mol on average (0.4% of a typical barrier), and by at most 3.", "separate_reactants": {"about": "The zero of every level is the cluster alone at 1 mol/L, and the etchant together with its waters at 1 mol/L, each in the continuum.", "cluster": {"centre": "Si9", "centre's_charge": 1.97, "centre's_neighbours": [{"atoms": "Si9–O12", "group": "O(Si), which leaves", "length_ang": 1.638, "bond_order": 0.69, "charge": -1.02, "hydrogen_bonds_accepted": 0}, {"atoms": "Si9–O8", "group": "O(Si)", "length_ang": 1.635, "bond_order": 0.7, "charge": -1.02, "hydrogen_bonds_accepted": 0, "angle_from_the_leaving_atom": 107}, {"atoms": "Si9–O10", "group": "OH", "length_ang": 1.62, "bond_order": 0.79, "charge": -0.9, "hydrogen_bonds_accepted": 0, "angle_from_the_leaving_atom": 112}, {"atoms": "Si9–O11", "group": "OH", "length_ang": 1.625, "bond_order": 0.77, "charge": -0.91, "hydrogen_bonds_accepted": 0, "angle_from_the_leaving_atom": 111}], "highest_filled_eV": -11.429, "lowest_empty_eV": 0.392}, "etchant_with_its_waters": {"molecules": "H₃PO₄ + 3 H₂O", "highest_filled_eV": -11.023, "imaginary_modes_counted_as_real_per_cm": ["14i"]}}, "mechanism": "associative: the centre takes a new group, and the bond breaks afterwards", "lowest_path_found": [{"point": "the reactants' complex", "molecules": "Si₄H₈O₁₂ + H₃PO₄ + 3 H₂O", "free_energy_at_25_C_kJ_per_mol": {"ωB97M-V": -7.0, "PBE0-D3(BJ)": -20.4, "r²SCAN-D4": -21.9, "LC-ωPBE-D3(BJ)": -9.0, "ωB97M-V in C-PCM": -11.5}, "energy_without_thermal_terms_by_ωB97M-V_kJ_per_mol": -83.3, "centre": "Si9", "centre's_charge": 1.97, "centre's_neighbours": [{"atoms": "Si9–O12", "group": "O(Si), which leaves", "length_ang": 1.627, "bond_order": 0.7, "charge": -1.02, "hydrogen_bonds_accepted": 0}, {"atoms": "Si9–O8", "group": "O(Si)", "length_ang": 1.628, "bond_order": 0.71, "charge": -1.02, "hydrogen_bonds_accepted": 0, "angle_from_the_leaving_atom": 109}, {"atoms": "Si9–O10", "group": "OH", "length_ang": 1.633, "bond_order": 0.75, "charge": -0.91, "hydrogen_bonds_accepted": 1, "angle_from_the_leaving_atom": 112}, {"atoms": "Si9–O11", "group": "OH", "length_ang": 1.626, "bond_order": 0.78, "charge": -0.9, "hydrogen_bonds_accepted": 0, "angle_from_the_leaving_atom": 105}]}, {"point": "saddle 1", "what": "Between the two ends of its descents, Si9–O21 forms.", "unstable_mode_per_cm": "115i", "that_mode_mostly_changes": ["Si9–O21"], "free_energy_at_25_C_kJ_per_mol": {"ωB97M-V": 47.0, "PBE0-D3(BJ)": 41.8, "r²SCAN-D4": 38.2, "LC-ωPBE-D3(BJ)": 45.7, "ωB97M-V in C-PCM": 45.8}, "energy_without_thermal_terms_by_ωB97M-V_kJ_per_mol": -38.2, "centre": "Si9", "centre's_charge": 1.89, "centre's_neighbours": [{"atoms": "Si9–O12", "group": "O(Si), which leaves", "length_ang": 1.642, "bond_order": 0.66, "charge": -1.01, "hydrogen_bonds_accepted": 0}, {"atoms": "Si9–O8", "group": "O(Si)", "length_ang": 1.675, "bond_order": 0.63, "charge": -1.02, "hydrogen_bonds_accepted": 0, "angle_from_the_leaving_atom": 101}, {"atoms": "Si9–O10", "group": "OH", "length_ang": 1.652, "bond_order": 0.74, "charge": -0.87, "hydrogen_bonds_accepted": 1, "angle_from_the_leaving_atom": 117}, {"atoms": "Si9–O11", "group": "OH", "length_ang": 1.653, "bond_order": 0.73, "charge": -0.88, "hydrogen_bonds_accepted": 1, "angle_from_the_leaving_atom": 113}, {"atoms": "Si9–O21", "group": "O(P)", "length_ang": 2.208, "bond_order": 0.26, "charge": -1.02, "hydrogen_bonds_accepted": 0, "angle_from_the_leaving_atom": 85}]}, {"point": "intermediate 1", "what": "an adduct", "molecules": "Si₄H₁₀PO₁₆⁻ + H₃O⁺ + 2 H₂O", "free_energy_at_25_C_kJ_per_mol": {"ωB97M-V": 43.6, "PBE0-D3(BJ)": 37.5, "r²SCAN-D4": 33.8, "LC-ωPBE-D3(BJ)": 40.1, "ωB97M-V in C-PCM": 41.9}, "energy_without_thermal_terms_by_ωB97M-V_kJ_per_mol": -42.8, "centre": "Si9", "centre's_charge": 1.87, "centre's_neighbours": [{"atoms": "Si9–O12", "group": "O(Si), which leaves", "length_ang": 1.662, "bond_order": 0.63, "charge": -1.02, "hydrogen_bonds_accepted": 0}, {"atoms": "Si9–O8", "group": "O(Si)", "length_ang": 1.715, "bond_order": 0.57, "charge": -1.03, "hydrogen_bonds_accepted": 0, "angle_from_the_leaving_atom": 97}, {"atoms": "Si9–O10", "group": "OH", "length_ang": 1.677, "bond_order": 0.7, "charge": -0.87, "hydrogen_bonds_accepted": 1, "angle_from_the_leaving_atom": 118}, {"atoms": "Si9–O11", "group": "OH", "length_ang": 1.675, "bond_order": 0.7, "charge": -0.88, "hydrogen_bonds_accepted": 1, "angle_from_the_leaving_atom": 114}, {"atoms": "Si9–O21", "group": "O(P)", "length_ang": 1.906, "bond_order": 0.42, "charge": -0.98, "hydrogen_bonds_accepted": 0, "angle_from_the_leaving_atom": 89}]}, {"point": "saddle 2", "what": "Between the two ends of its descents, Si9–O12 breaks and H36 moves from O22 to O12.", "unstable_mode_per_cm": "426i", "that_mode_mostly_changes": ["O22–H36", "O12–H36"], "free_energy_at_25_C_kJ_per_mol": {"ωB97M-V": 56.9, "PBE0-D3(BJ)": 54.8, "r²SCAN-D4": 47.0, "LC-ωPBE-D3(BJ)": 56.6, "ωB97M-V in C-PCM": 52.8}, "energy_without_thermal_terms_by_ωB97M-V_kJ_per_mol": -21.6, "centre": "Si9", "centre's_charge": 1.89, "centre's_neighbours": [{"atoms": "Si9–O12", "group": "OH(Si), which leaves", "length_ang": 1.922, "bond_order": 0.38, "charge": -0.9, "hydrogen_bonds_accepted": 0}, {"atoms": "Si9–O8", "group": "O(Si)", "length_ang": 1.645, "bond_order": 0.66, "charge": -1.02, "hydrogen_bonds_accepted": 0, "angle_from_the_leaving_atom": 88}, {"atoms": "Si9–O10", "group": "OH", "length_ang": 1.653, "bond_order": 0.74, "charge": -0.9, "hydrogen_bonds_accepted": 0, "angle_from_the_leaving_atom": 88}, {"atoms": "Si9–O11", "group": "OH", "length_ang": 1.655, "bond_order": 0.72, "charge": -0.88, "hydrogen_bonds_accepted": 1, "angle_from_the_leaving_atom": 88}, {"atoms": "Si9–O21", "group": "O(P)", "length_ang": 1.777, "bond_order": 0.51, "charge": -0.98, "hydrogen_bonds_accepted": 0, "angle_from_the_leaving_atom": 179}], "other_changing_bonds": [{"atoms": "O12–H36", "length_ang": 1.157, "bond_order": 0.47}, {"atoms": "O22–H36", "length_ang": 1.275, "bond_order": 0.36}]}, {"point": "the products' complex", "molecules": "Si₄H₁₁PO₁₆ + 3 H₂O", "free_energy_at_25_C_kJ_per_mol": {"ωB97M-V": 12.0, "PBE0-D3(BJ)": 2.5, "r²SCAN-D4": 0.7, "LC-ωPBE-D3(BJ)": 12.0, "ωB97M-V in C-PCM": 11.2}, "energy_without_thermal_terms_by_ωB97M-V_kJ_per_mol": -69.5, "centre": "Si9", "centre's_charge": 1.96, "centre's_neighbours": [{"atoms": "Si9–O12", "group": "OH(Si), which leaves", "length_ang": 3.446, "bond_order": 0, "charge": -0.9, "hydrogen_bonds_accepted": 1}, {"atoms": "Si9–O8", "group": "O(Si)", "length_ang": 1.614, "bond_order": 0.71, "charge": -1.02, "hydrogen_bonds_accepted": 0}, {"atoms": "Si9–O10", "group": "OH", "length_ang": 1.619, "bond_order": 0.79, "charge": -0.92, "hydrogen_bonds_accepted": 0}, {"atoms": "Si9–O11", "group": "OH", "length_ang": 1.617, "bond_order": 0.8, "charge": -0.92, "hydrogen_bonds_accepted": 0}, {"atoms": "Si9–O21", "group": "O(P)", "length_ang": 1.655, "bond_order": 0.65, "charge": -0.98, "hydrogen_bonds_accepted": 0}]}], "barrier": {"at_25_C_kJ_per_mol": {"ωB97M-V": 63.9, "PBE0-D3(BJ)": 75.2, "r²SCAN-D4": 68.9, "LC-ωPBE-D3(BJ)": 65.6, "ωB97M-V in C-PCM": 64.3}, "range_over_the_methods_kJ_per_mol": 11.3, "that_range_as_percent_of_ωB97M-V's_barrier": 18, "by_ωB97M-V_it_runs": "from the reactants' complex to saddle 2", "its_parts_by_ωB97M-V_kJ_per_mol": {"energy_in_a_vacuum": 74.2, "the_continuum": -12.5, "zero_point_energy": -2.0, "thermal_enthalpy": -3.0, "minus_T_times_entropy": 7.1}, "the_same_rise_by_the_structures'_B3LYP-D4_kJ_per_mol": 78.6}, "rates": [{"celsius": 25, "barrier_by_ωB97M-V_kJ_per_mol": 63.9, "log10_of_the_rate_per_second_with_1_mol_per_L_of_etchant": {"ωB97M-V": 1.6, "PBE0-D3(BJ)": -0.4, "r²SCAN-D4": 0.7, "LC-ωPBE-D3(BJ)": 1.3, "ωB97M-V in C-PCM": 1.5}, "log10_of_the_dilute_rate_constant_from_the_separate_reactants_by_ωB97M-V_L_per_mol_s": 2.8}, {"celsius": 80, "barrier_by_ωB97M-V_kJ_per_mol": 70.3, "log10_of_the_rate_per_second_with_1_mol_per_L_of_etchant": {"ωB97M-V": 2.5, "PBE0-D3(BJ)": 1.6, "r²SCAN-D4": 2.6, "LC-ωPBE-D3(BJ)": 2.5, "ωB97M-V in C-PCM": 3.1}}, {"celsius": 160, "barrier_by_ωB97M-V_kJ_per_mol": 89.8, "log10_of_the_rate_per_second_with_1_mol_per_L_of_etchant": {"ωB97M-V": 2.1, "PBE0-D3(BJ)": 2.4, "r²SCAN-D4": 3.3, "LC-ωPBE-D3(BJ)": 2.2, "ωB97M-V in C-PCM": 2.6}}], "another_path": {"mechanism": "associative: the centre takes a new group, and the bond breaks afterwards", "points": ["the reactants' complex", "saddle 1", "intermediate 1", {"point": "saddle 3", "what": "Between the two ends of its descents, H36 moves from O22 to O12.", "unstable_mode_per_cm": "428i", "that_mode_mostly_changes": ["O22–H36", "O12–H36"], "free_energy_at_25_C_kJ_per_mol": {"ωB97M-V": 56.4, "PBE0-D3(BJ)": 54.7, "r²SCAN-D4": 46.3, "LC-ωPBE-D3(BJ)": 56.4, "ωB97M-V in C-PCM": 52.1}, "energy_without_thermal_terms_by_ωB97M-V_kJ_per_mol": -22.7, "note": "By ωB97M-V, with the thermal terms, it lies under a neighbouring minimum, and so is no barrier from that side.", "centre": "Si9", "centre's_charge": 1.89, "centre's_neighbours": [{"atoms": "Si9–O12", "group": "OH(Si), which leaves", "length_ang": 1.919, "bond_order": 0.39, "charge": -0.9, "hydrogen_bonds_accepted": 0}, {"atoms": "Si9–O8", "group": "O(Si)", "length_ang": 1.645, "bond_order": 0.66, "charge": -1.02, "hydrogen_bonds_accepted": 0, "angle_from_the_leaving_atom": 88}, {"atoms": "Si9–O10", "group": "OH", "length_ang": 1.653, "bond_order": 0.74, "charge": -0.9, "hydrogen_bonds_accepted": 0, "angle_from_the_leaving_atom": 88}, {"atoms": "Si9–O11", "group": "OH", "length_ang": 1.655, "bond_order": 0.72, "charge": -0.89, "hydrogen_bonds_accepted": 1, "angle_from_the_leaving_atom": 88}, {"atoms": "Si9–O21", "group": "O(P)", "length_ang": 1.778, "bond_order": 0.51, "charge": -0.97, "hydrogen_bonds_accepted": 0, "angle_from_the_leaving_atom": 179}], "other_changing_bonds": [{"atoms": "O12–H36", "length_ang": 1.156, "bond_order": 0.47}, {"atoms": "O22–H36", "length_ang": 1.276, "bond_order": 0.36}]}, {"point": "intermediate 2", "what": "an adduct", "molecules": "Si₄H₁₁PO₁₆ + 3 H₂O", "free_energy_at_25_C_kJ_per_mol": {"ωB97M-V": 57.6, "PBE0-D3(BJ)": 57.1, "r²SCAN-D4": 49.9, "LC-ωPBE-D3(BJ)": 58.6, "ωB97M-V in C-PCM": 49.4}, "energy_without_thermal_terms_by_ωB97M-V_kJ_per_mol": -26.0, "centre": "Si9", "centre's_charge": 1.89, "centre's_neighbours": [{"atoms": "Si9–O12", "group": "OH(Si), which leaves", "length_ang": 1.938, "bond_order": 0.36, "charge": -0.86, "hydrogen_bonds_accepted": 0}, {"atoms": "Si9–O8", "group": "O(Si)", "length_ang": 1.64, "bond_order": 0.66, "charge": -1.02, "hydrogen_bonds_accepted": 0, "angle_from_the_leaving_atom": 88}, {"atoms": "Si9–O10", "group": "OH", "length_ang": 1.651, "bond_order": 0.74, "charge": -0.9, "hydrogen_bonds_accepted": 0, "angle_from_the_leaving_atom": 84}, {"atoms": "Si9–O11", "group": "OH", "length_ang": 1.654, "bond_order": 0.72, "charge": -0.88, "hydrogen_bonds_accepted": 1, "angle_from_the_leaving_atom": 87}, {"atoms": "Si9–O21", "group": "O(P)", "length_ang": 1.778, "bond_order": 0.52, "charge": -0.98, "hydrogen_bonds_accepted": 0, "angle_from_the_leaving_atom": 179}]}, {"point": "saddle 4", "what": "Between the two ends of its descents, Si9–O12 breaks.", "unstable_mode_per_cm": "88i", "that_mode_mostly_changes": ["Si9–O12"], "free_energy_at_25_C_kJ_per_mol": {"ωB97M-V": 58.9, "PBE0-D3(BJ)": 56.3, "r²SCAN-D4": 52.9, "LC-ωPBE-D3(BJ)": 60.3, "ωB97M-V in C-PCM": 51.6}, "energy_without_thermal_terms_by_ωB97M-V_kJ_per_mol": -18.0, "centre": "Si9", "centre's_charge": 1.92, "centre's_neighbours": [{"atoms": "Si9–O12", "group": "OH(Si), which leaves", "length_ang": 2.274, "bond_order": 0.2, "charge": -0.88, "hydrogen_bonds_accepted": 0}, {"atoms": "Si9–O8", "group": "O(Si)", "length_ang": 1.619, "bond_order": 0.7, "charge": -1.01, "hydrogen_bonds_accepted": 0, "angle_from_the_leaving_atom": 83}, {"atoms": "Si9–O10", "group": "OH", "length_ang": 1.634, "bond_order": 0.76, "charge": -0.89, "hydrogen_bonds_accepted": 0, "angle_from_the_leaving_atom": 79}, {"atoms": "Si9–O11", "group": "OH", "length_ang": 1.644, "bond_order": 0.73, "charge": -0.87, "hydrogen_bonds_accepted": 1, "angle_from_the_leaving_atom": 81}, {"atoms": "Si9–O21", "group": "O(P)", "length_ang": 1.717, "bond_order": 0.58, "charge": -0.97, "hydrogen_bonds_accepted": 0, "angle_from_the_leaving_atom": 178}]}, "the products' complex"], "barrier_at_25_C_kJ_per_mol": {"ωB97M-V": 65.9, "PBE0-D3(BJ)": 77.5, "r²SCAN-D4": 74.8, "LC-ωPBE-D3(BJ)": 69.4, "ωB97M-V in C-PCM": 63.6}}, "net_reaction": {"about": "That bond's reaction with the neutral reagent, between separate molecules in the continuum with no explicit water, each at 1 mol/L but for water, which is pure. Against eight measured equilibria, ωB97M-V's net reactions are 28 kJ/mol (109%) too favourable for the four in which HF replaces a borate's OH, and 6 (47%) off on average for the rest.", "smiles": "O=P(O)(O)O + O[Si]1(O)O[Si](O)(O)O[Si](O)(O)O[Si](O)(O)O1 >> O=P(O)(O)O[Si](O)(O)O[Si](O)(O)O[Si](O)(O)O[Si](O)(O)O", "free_energy_at_25_C_kJ_per_mol": {"ωB97M-V": 1.4, "PBE0-D3(BJ)": -8.1, "r²SCAN-D4": -7.8, "LC-ωPBE-D3(BJ)": -1.5, "ωB97M-V in C-PCM": -2.1}, "energy_without_thermal_terms_by_ωB97M-V_kJ_per_mol": -60.6}, "starts_in_the_search": 10461, "series": ["Rings of O and Si(OH)₂, in which what changes is the ring's size", "Si(OH)₂–O in the ring Si(OH)₂O(Si(OH)₂O)₃ with each etchant"], "structures_ang": {"the separate cluster": ["O -1.624 3.190 -0.318", "Si -1.200 1.639 -0.131", "O -2.558 0.746 0.064", "O -0.313 1.378 1.206", "Si 0.744 0.370 1.949", "O 0.744 0.595 3.554", "O 2.270 0.676 1.484", "O 0.301 -1.152 1.548", "Si -0.327 -2.067 0.347", "O 0.066 -3.630 0.513", "O -1.952 -2.040 0.380", "O 0.244 -1.449 -1.058", "Si 0.665 -0.096 -1.854", "O 2.193 0.225 -1.349", "O 0.527 -0.235 -3.463", "O -0.345 1.110 -1.422", "H -0.971 3.853 -0.590", "H -3.277 0.826 -0.582", "H -0.074 0.477 4.060", "H 2.463 0.553 0.531", "H 0.997 -3.896 0.552", "H -2.369 -1.156 0.315", "H 2.697 0.932 -1.783", "H 1.099 -0.848 -3.950"], "the reactants' complex": ["O -2.758 -1.173 -0.414", "Si -2.380 -1.104 1.178", "O -3.665 -1.562 2.064", "O -1.212 -2.158 1.560", "Si 0.352 -2.598 1.601", "O 0.434 -3.811 2.682", "O 0.860 -3.123 0.147", "O 1.244 -1.325 2.097", "Si 1.811 0.186 1.880", "O 2.526 0.289 0.415", "O 2.862 0.609 3.045", "O 0.574 1.233 2.022", "Si -0.914 1.692 1.556", "O -1.466 2.859 2.545", "O -0.903 2.285 0.037", "O -1.902 0.406 1.540", "O -1.161 0.603 -1.911", "P 0.137 -0.173 -2.378", "O -0.378 -1.155 -3.468", "O 1.053 0.820 -3.163", "O 0.835 -0.832 -1.232", "O -1.840 -2.979 -2.385", "O 0.831 4.087 -0.646", "O 2.605 2.208 -1.584", "H -2.356 -0.496 -0.999", "H -4.516 -1.119 1.928", "H 1.289 -4.230 2.862", "H 0.879 -2.412 -0.540", "H 1.990 -0.162 -0.298", "H 3.708 0.142 3.116", "H -1.418 2.742 3.506", "H -0.259 3.024 -0.220", "H -1.032 1.298 -1.182", "H -0.975 -1.907 -3.098", "H 2.744 1.647 -0.786", "H -2.574 -3.289 -2.938", "H -2.260 -2.508 -1.632", "H 0.521 4.667 -1.358", "H 1.534 3.523 -1.049", "H 1.690 1.362 -2.583", "H 3.488 2.434 -1.918"], "saddle 1": ["O -0.773 -1.657 -4.336", "Si -0.843 -0.757 -2.989", "O -1.016 0.814 -3.383", "O -2.049 -1.250 -2.002", "Si -2.658 -0.833 -0.534", "O -4.286 -0.765 -0.575", "O -2.161 -1.930 0.574", "O -2.156 0.648 -0.161", "Si -0.803 1.573 0.183", "O -1.250 1.910 1.737", "O -0.967 2.602 -1.101", "O 0.393 0.467 -0.018", "Si 1.326 -0.551 -0.841", "O 1.688 -1.832 0.102", "O 2.709 0.261 -1.170", "O 0.573 -1.017 -2.206", "O 2.682 4.017 2.091", "P 2.154 2.685 1.388", "O 2.153 1.631 2.459", "O 3.292 2.420 0.307", "O 0.838 2.959 0.695", "O -1.094 -0.694 2.876", "O 1.429 -0.770 2.626", "O -0.214 -3.717 -0.029", "H -1.507 -1.644 -4.969", "H -1.063 1.499 -2.681", "H -4.790 -1.587 -0.673", "H -1.487 -2.613 0.327", "H -0.658 2.520 2.200", "H -0.272 3.276 -1.157", "H 1.054 -2.601 0.083", "H 3.472 -0.192 -1.562", "H 2.662 4.808 1.525", "H 0.391 -0.768 2.742", "H 3.118 1.642 -0.286", "H -1.500 -1.206 2.139", "H -1.287 0.244 2.660", "H 1.730 0.225 2.519", "H 1.614 -1.240 1.769", "H -0.157 -4.466 0.586", "H -0.283 -4.114 -0.914"], "intermediate 1": ["O -0.715 -1.605 -4.355", "Si -0.783 -0.730 -2.990", "O -0.942 0.850 -3.352", "O -1.994 -1.232 -2.016", "Si -2.595 -0.811 -0.540", "O -4.229 -0.884 -0.563", "O -2.133 -1.928 0.563", "O -2.081 0.657 -0.166", "Si -0.722 1.630 0.212", "O -1.309 1.851 1.768", "O -0.999 2.594 -1.128", "O 0.426 0.452 -0.021", "Si 1.346 -0.589 -0.816", "O 1.647 -1.890 0.125", "O 2.771 0.176 -1.092", "O 0.631 -1.025 -2.212", "O 2.376 4.099 1.891", "P 2.041 2.658 1.312", "O 2.144 1.596 2.363", "O 3.136 2.482 0.183", "O 0.667 2.850 0.675", "O -1.114 -0.707 2.854", "O 1.387 -0.816 2.633", "O -0.250 -3.777 -0.080", "H -1.442 -1.561 -4.994", "H -1.019 1.513 -2.626", "H -4.717 -0.184 -1.022", "H -1.491 -2.637 0.307", "H -0.789 2.459 2.313", "H -0.362 3.316 -1.235", "H 1.005 -2.650 0.077", "H 3.539 -0.299 -1.445", "H 3.208 4.152 2.394", "H 0.336 -0.794 2.745", "H 3.083 1.619 -0.316", "H -1.500 -1.230 2.112", "H -1.298 0.230 2.608", "H 1.698 0.159 2.502", "H 1.566 -1.303 1.783", "H -0.204 -4.540 0.518", "H -0.322 -4.151 -0.973"], "saddle 2": ["O -0.303 -1.051 4.473", "Si 0.045 -1.391 2.922", "O 0.111 -3.000 2.701", "O -1.156 -0.732 2.038", "Si -1.657 -0.168 0.604", "O -2.079 -1.446 -0.324", "O -2.904 0.882 0.818", "O -0.540 0.703 -0.140", "Si 0.804 1.567 -0.532", "O 1.450 1.453 -2.050", "O 1.574 2.394 0.677", "O 1.847 0.029 -0.043", "Si 2.586 -0.360 1.383", "O 3.539 0.874 1.849", "O 3.458 -1.723 1.207", "O 1.455 -0.690 2.498", "O -2.672 3.093 -0.702", "P -1.516 3.002 -1.778", "O -1.604 4.410 -2.498", "O -1.711 1.928 -2.785", "O -0.163 2.974 -1.026", "O 1.132 -1.745 -1.544", "O -1.142 -0.759 -2.764", "O -0.220 -3.490 0.040", "H 0.309 -1.320 5.175", "H 0.046 -3.318 1.765", "H -1.891 -1.308 -1.291", "H -3.783 0.577 1.089", "H 2.154 0.801 -2.169", "H 1.286 3.310 0.807", "H 3.142 1.740 1.622", "H 4.237 -1.720 0.629", "H -2.799 2.292 -0.123", "H -1.456 5.186 -1.931", "H -1.050 -2.981 -0.102", "H 1.529 -0.841 -0.737", "H 0.732 -2.474 -1.000", "H -1.313 0.215 -2.816", "H -1.454 -1.133 -3.601", "H -0.399 -4.393 -0.265", "H 0.378 -1.387 -2.080"], "the products' complex": ["O 3.087 0.371 3.019", "Si 1.834 0.185 2.004", "O 1.911 -1.252 1.233", "O 1.765 1.387 0.902", "Si 0.646 2.231 0.066", "O -0.012 3.423 0.953", "O 1.444 2.859 -1.211", "O -0.493 1.174 -0.382", "Si -1.689 0.354 -1.092", "O -2.991 0.264 -0.135", "O -2.141 1.000 -2.504", "O -1.864 -0.704 2.183", "Si -1.095 0.359 3.158", "O -1.510 1.891 2.758", "O -1.492 0.153 4.724", "O 0.510 0.248 2.943", "O -0.019 -3.387 -1.053", "P 0.053 -2.070 -1.885", "O 1.389 -1.359 -1.451", "O -0.052 -2.306 -3.343", "O -1.121 -1.182 -1.334", "O 1.963 0.634 -2.915", "O -0.350 0.259 -4.413", "O -0.316 -2.845 1.488", "H 3.991 0.259 2.687", "H 1.794 -1.268 0.252", "H -0.612 3.103 1.663", "H 1.030 3.561 -1.737", "H -2.792 -0.080 0.768", "H -1.561 0.818 -3.288", "H -2.417 2.201 2.905", "H -1.545 -0.741 5.096", "H -0.165 -3.260 -0.057", "H 1.661 -0.533 -2.027", "H -0.320 -3.593 2.106", "H -1.389 -1.538 1.926", "H 1.878 1.468 -2.407", "H -0.299 -0.716 -4.280", "H -0.475 0.402 -5.364", "H 0.561 -2.405 1.592", "H 1.206 0.639 -3.546"], "saddle 3": ["O -0.209 -1.029 4.520", "Si 0.078 -1.358 2.954", "O 0.244 -2.960 2.745", "O -1.130 -0.801 2.004", "Si -1.615 -0.257 0.556", "O -1.911 -1.553 -0.396", "O -2.945 0.695 0.726", "O -0.537 0.703 -0.133", "Si 0.774 1.633 -0.486", "O 1.479 1.547 -1.979", "O 1.452 2.509 0.744", "O 1.880 0.160 0.053", "Si 2.590 -0.173 1.508", "O 3.465 1.111 1.989", "O 3.529 -1.495 1.374", "O 1.440 -0.546 2.590", "O -2.772 2.961 -0.723", "P -1.594 2.925 -1.779", "O -1.667 4.373 -2.422", "O -1.734 1.821 -2.765", "O -0.247 2.984 -1.027", "O 1.343 -1.666 -1.459", "O -0.924 -0.802 -2.789", "O 0.020 -3.483 0.081", "H -0.951 -1.461 4.969", "H 0.196 -3.288 1.811", "H -1.693 -1.400 -1.354", "H -3.808 0.320 0.961", "H 2.223 0.936 -2.068", "H 1.103 3.405 0.858", "H 3.031 1.954 1.746", "H 4.310 -1.472 0.800", "H -2.912 2.125 -0.201", "H -2.437 4.526 -2.997", "H -0.099 -4.396 -0.224", "H 1.648 -0.732 -0.644", "H 0.964 -2.414 -0.928", "H -1.180 -1.188 -3.640", "H -1.173 0.156 -2.833", "H -0.826 -3.016 -0.109", "H 0.595 -1.354 -2.031"], "intermediate 2": ["O -0.217 -0.988 4.566", "Si 0.022 -1.363 3.002", "O 0.081 -2.974 2.814", "O -1.157 -0.740 2.057", "Si -1.607 -0.169 0.609", "O -1.977 -1.443 -0.342", "O -2.877 0.863 0.778", "O -0.478 0.739 -0.069", "Si 0.868 1.552 -0.535", "O 1.546 1.222 -2.004", "O 1.676 2.436 0.605", "O 1.908 0.031 0.066", "Si 2.599 -0.321 1.538", "O 3.496 0.952 1.993", "O 3.493 -1.671 1.412", "O 1.429 -0.645 2.607", "O -2.575 3.088 -0.690", "P -1.460 2.970 -1.795", "O -1.616 4.415 -2.429", "O -1.663 1.861 -2.766", "O -0.065 2.950 -1.114", "O 1.247 -1.836 -1.452", "O -1.049 -0.812 -2.767", "O -0.234 -3.529 0.179", "H -0.978 -1.359 5.035", "H -0.016 -3.311 1.886", "H -1.759 -1.308 -1.307", "H -3.764 0.543 1.006", "H 1.228 1.776 -2.731", "H 1.395 3.359 0.694", "H 3.110 1.798 1.678", "H 4.284 -1.673 0.852", "H -2.741 2.271 -0.142", "H -1.050 4.578 -3.203", "H -1.021 -2.975 -0.027", "H 1.668 -0.789 -0.572", "H 0.822 -2.536 -0.901", "H -1.397 -1.207 -3.581", "H -1.236 0.158 -2.830", "H -0.454 -4.429 -0.106", "H 0.517 -1.484 -2.012"], "saddle 4": ["O 0.164 -1.384 4.528", "Si 0.266 -1.609 2.919", "O 0.141 -3.191 2.577", "O -0.910 -0.785 2.137", "Si -1.432 -0.049 0.796", "O -1.942 -1.201 -0.230", "O -2.599 1.054 1.150", "O -0.274 0.874 0.157", "Si 0.791 1.447 -0.919", "O 1.083 0.557 -2.258", "O 1.998 2.377 -0.302", "O 2.115 -0.187 -0.054", "Si 2.739 -0.283 1.467", "O 3.057 1.246 1.924", "O 4.063 -1.236 1.529", "O 1.705 -0.996 2.490", "O -2.107 3.371 -0.113", "P -1.646 3.126 -1.600", "O -1.548 4.582 -2.204", "O -2.540 2.201 -2.340", "O -0.151 2.709 -1.602", "O 1.757 -2.495 -1.189", "O -2.168 -0.455 -2.727", "O -0.503 -3.514 -0.030", "H -0.595 -1.744 5.010", "H -0.093 -3.431 1.643", "H -2.059 -0.951 -1.202", "H -3.488 0.782 1.422", "H 0.652 0.879 -3.065", "H 1.865 3.334 -0.391", "H 2.773 1.909 1.255", "H 4.850 -0.975 1.026", "H -2.391 2.555 0.387", "H -2.403 5.017 -2.367", "H -1.147 -2.778 -0.175", "H 1.956 -1.064 -0.538", "H 0.941 -2.918 -0.823", "H -2.287 0.525 -2.650", "H -1.299 -0.570 -3.142", "H -0.929 -4.322 -0.354", "H 1.592 -2.404 -2.140"]}, "run_times": ["search by a learned potential (OrbMol-v2) plus a model of solvation (41 atoms): 1,423 s on 32 vCPUs (AMD EPYC).", "convergence of saddles, with the descents to their ends, by B3LYP-D4 in C-PCM water, in PySCF, 4 runs (41 atoms): 1,900 to 3,577 s each on 32 vCPUs (AMD EPYC).", "relaxation of the lowest candidates by B3LYP-D4 in C-PCM water, in PySCF, 4 runs (41 atoms): 1,280 to 2,445 s each on 32 vCPUs (AMD EPYC, Intel Xeon).", "vibrations by B3LYP-D4 in C-PCM water, in PySCF, 27 runs (24 to 41 atoms): 601 to 2,885 s each on 32 vCPUs (AMD EPYC, Intel Xeon).", "def2-TZVPD single points in PySCF, in four functionals in SMD water, and in ωB97M-V also in C-PCM and a vacuum, 10 runs (32 to 41 atoms): 930 to 2,872 s each on 16 vCPUs (AMD EPYC, Intel Xeon).", "search by a learned potential (OrbMol-v2) plus a model of solvation, 3 runs (17 to 32 atoms): 356 to 902 s each on 16 vCPUs (AMD EPYC, Intel Xeon).", "relaxation of the lowest candidates by B3LYP-D4 in C-PCM water, in PySCF, 2 runs (24 to 32 atoms): 396 to 1,077 s each on 16 vCPUs (AMD EPYC, Intel Xeon).", "relaxation of the lowest candidates by B3LYP-D4 in C-PCM water, in PySCF, 2 runs (8 to 17 atoms): 66 to 276 s each on 4 vCPUs (AMD EPYC).", "vibrations by B3LYP-D4 in C-PCM water, in PySCF (17 atoms): 212 s on 16 vCPUs (AMD EPYC).", "search by a learned potential (OrbMol-v2) plus a model of solvation (8 atoms): 161 s on 4 vCPUs (AMD EPYC).", "vibrations by B3LYP-D4 in C-PCM water, in PySCF (8 atoms): 79 s on 4 vCPUs (AMD EPYC).", "def2-TZVPD single points in PySCF, in four functionals in SMD water, and in ωB97M-V also in C-PCM and a vacuum (24 atoms): 920 s on 8 vCPUs (AMD EPYC).", "def2-TZVPD single points in PySCF, in four functionals in SMD water, and in ωB97M-V also in C-PCM and a vacuum, 2 runs (8 to 17 atoms): 177 to 200 s each on 4 vCPUs (AMD EPYC)."]}